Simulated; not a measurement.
{"fragment": "CpH", "formula": "C5H6", "abbreviations": {"CpH": "cyclopentadiene, C5H6"}, "face": "TiSi(210)", "about": "Part of a network of reactions for the thermal atomic layer deposition of TiSi on itself. The slab was cut from the crystal at rev-vdW-DF2's lattice (a = 6.520, b = 3.632, c = 4.994 Å), and is 8.2 Å thick, with its lowest 56% of atoms held and Si outermost. In rev-vdW-DF2 it had the lowest surface energy of 38 endings of 9 low-index faces that aren't polar, each in its smallest cell, at chemical potentials midway between those of the film's equilibria with its two neighbouring solids. In rev-vdW-DF2's tests of this slab with Cl, CO and an adatom, a finer k-mesh than the energies' moved an energy of adsorption by up to 0.005 eV (0.3%), a wider cell (where the site was the same) by 0.006 eV (0.4%), and more held layers by 0.03 eV (1.6%), where the percentages are of those energies' mean size.", "method": "Plane-wave PAW DFT. rev-vdW-DF2 made the structures and vibrations, from starts that learned potentials proposed, and r²SCAN+rVV10, optB88-vdW and RPBE are single points on those structures. optB88-vdW is close kin to rev-vdW-DF2, so their agreement shows little, and RPBE has no dispersion, so it binds large fragments too weakly. A star marks what is adsorbed. Each fragment is alone in its cell on a clean face, where a film that grows is crowded and rough. Energies are electronic, with no zero-point energy unless they say so. The slab is Ti32Si32, with its lowest 36 atoms held, in a cell of 0.97 nm² by 25 Å, with a dipole correction. Its k-mesh is 2×2 shifted for structures and 3×3 shifted for energies, which are extrapolated from a Gaussian smearing of 0.2 eV. Each energy had a search for lower electronic states. rev-vdW-DF2's also tested for a magnet, and the other methods have spin only where it found one. Free molecules and solids were relaxed in rev-vdW-DF2 too, in cells and meshes of their own, and each method has one cutoff for them and the slab. Atoms count as bonded within 1.22 times the sum of their covalent radii plus 0.1 Å, and hollows of different stacking aren't told apart. Wavenumbers are with the slab held still, so by the reduced mass the stretch of a bond to one of its atoms is too low, by up to about half where that atom is much the lighter.", "search": "The learned potential PET-MAD relaxed 112 starts, which were made by docking it at random sites. It then tried 96 changes to the lowest. Another learned potential relaxed 144 more starts. DFT relaxed 5 of the proposed structures.", "known_errors": ["Against 9 binding energies of H, O and small molecules on Ru, Rh and Ir, derived from measurements, the mean absolute error was 0.33 eV (29% of the mean size) in rev-vdW-DF2, 0.49 (43%) in r²SCAN+rVV10, 0.33 (29%) in optB88-vdW and 0.29 (25%) in RPBE. In rev-vdW-DF2, all of them were too strong. RPBE's error is mostly that of NH₃ and two alkanes, which it binds too weakly or not at all. In rev-vdW-DF2, 7 differences between them of over 0.2 eV (0.61 on average) were 25% off, and 100% had the right sign. So rev-vdW-DF2 missed our pass mark (0.2 eV and 25%, with differences under 50% off and 85% right in sign). Trends between faces are barely tested. No measured case had a halogen, a precursor or a large ligand, or was on Mo or a compound.", "A random 75 early fragments were searched again, about three times as hard and from another seed. In rev-vdW-DF2 that found a state over 0.1 eV lower (3% of a mean formation energy) in 6 of them, by at most 0.8 eV. The larger ones among them had had about 50 to 65 starts on PET-MAD, where later ones have 112."], "first_starts_that_became_something_else_on_PET-MAD": {"cyclo[CCHCH2CHCH]* + H*": 2, "[CH]1[CH2][CH]2[CH][CH]12*": 1}, "adsorption_energy_eV": {"reaction": "CpH(g) → CpH*", "rev-vdW-DF2": -0.98, "r²SCAN+rVV10": -0.99, "optB88-vdW": -0.93, "RPBE": 0.28, "range": "1.27 eV, 160% of their mean size (0.06 eV without RPBE)", "signs": "differ, but only by RPBE's"}, "formation_energy_eV": {"reaction": "5 CH4(g) → CpH* + 7 H2(g)", "rev-vdW-DF2": 5.02, "r²SCAN+rVV10": 5.77, "optB88-vdW": 5.05, "RPBE": 6.78, "range": "1.76 eV, 31% of their mean size (0.75 eV without RPBE)", "signs": "agree"}, "desorption": {"about": "Whole, by detailed balance with an ideal gas, assuming that every collision sticks with no barrier, on 15 sites a nm². It may react sooner. The adsorbate's atoms vibrate harmonically on a rigid slab, with imaginary modes and those under 50 cm⁻¹ raised to that, which understates the entropy of what is loosely bound.", "°C": [200, 300, 400], "rev-vdW-DF2_zero_point_change_on_adsorbing_eV": 0.02, "free_energy_of_adsorption_at_10_Pa_eV": {"rev-vdW-DF2": [0.37, 0.64, 0.91], "r²SCAN+rVV10": [0.35, 0.63, 0.9], "optB88-vdW": [0.42, 0.69, 0.96]}, "log10_rate_constant_per_s": {"rev-vdW-DF2": [7.9, 9.6, 10.8], "r²SCAN+rVV10": [7.7, 9.5, 10.6], "optB88-vdW": [8.4, 10.0, 11.1], "range": [0.7, 0.5, 0.5]}, "unbound_at_this_structure_or_too_weakly_bound_for_a_rate_in": ["RPBE"]}, "in_rev-vdW-DF2": {"bonded": "C to 1 Ti (×2); C to 2 Ti; C to 1 Si and 1 Ti", "bonds_to_the_slab_Å": {"C1–Ti(s)": [2.36], "C3–Ti(s)": [2.33, 2.58], "C5–Si(s)": [1.98], "C5–Ti(s)": [2.67], "C10–Ti(s)": [2.44]}, "own_bonds_Å": {"C1–C3": 1.43, "C3–C5": 1.51, "C5–C7": 1.55, "C1–C10": 1.4, "C7–C10": 1.52}, "bader_charge_e": -1.01, "bader_charges_e": {"C1": -0.13, "C3": -0.33, "C5": -0.58, "C7": 0.04, "C10": -0.18}, "work_function_eV": {"clean": 4.59, "with_it": 3.97}, "d_band_centre_of_the_bonded_atoms_when_clean_eV": 1.05, "largest_move_of_a_slab_atom_Å": 0.29, "wavenumbers_cm-1": "84 104 128 220 252 314 448 556 673 740 781 813 865 886 908 938 976 1012 1018 1064 1119 1156 1226 1254 1335 1417 1442 2859 2862 2946 2957 3101 3117", "poses_and_their_eV_above_it_on_the_structures_mesh": [["C to 1 Ti (×2); C to 2 Ti; C to 1 Si and 1 Ti", 0.0], ["C to 2 Ti; C to 1 Ti (×2); C to 1 Si", 0.0], ["C to 1 Ti (×3); C to 1 Si and 1 Ti", 0.04], ["C to 1 Ti (×2); C to 1 Si", 0.13], ["no bond to the slab", 0.19]], "structure_Å": "C1 0.00 0.00 1.93; H2 -0.44 -0.99 1.96; C3 1.31 0.29 1.42; H4 2.12 -0.47 1.44; C5 1.59 1.74 1.71; H6 2.56 1.88 2.23; C7 0.37 2.28 2.50; H8 0.59 2.34 3.59; H9 0.05 3.28 2.18; C10 -0.66 1.19 2.25; H11 -1.66 1.23 2.67; Ti(s) -0.21 1.10 -0.15; Ti(s) 2.53 -0.16 -0.80; Si(s) 1.92 2.66 -0.01"}, "run_times": ["a search for a fragment's poses with the learned potential PET-MAD (75 atoms): 512 s on 16 vCPUs (AMD EPYC).", "relaxations with a learned potential, and not DFT (75 atoms): 17 s on one shared H100.", "rev-vdW-DF2 relaxation of a slab, 6 runs (64 to 75 atoms): 52 to 399 s each on 16 vCPUs (AMD EPYC, Intel Xeon).", "rev-vdW-DF2 single point on a slab, with a search for lower electronic states, 4 runs (64 to 75 atoms): 60 to 454 s each on 16 vCPUs (AMD EPYC, Intel Xeon).", "r²SCAN+rVV10 single point on a slab, with a search for lower electronic states, 2 runs (64 to 75 atoms): 129 to 346 s each on 16 vCPUs (AMD EPYC, Intel Xeon).", "optB88-vdW single point on a slab, with a search for lower electronic states, 2 runs (64 to 75 atoms): 72 to 126 s each on 16 vCPUs (Intel Xeon).", "RPBE single point on a slab, with a search for lower electronic states, 2 runs (64 to 75 atoms): 32 to 40 s each on 16 vCPUs (AMD EPYC, Intel Xeon).", "rev-vdW-DF2 force constants of an adsorbate by finite differences in the DFT code, 2 runs (75 atoms): 576 to 752 s each on 16 vCPUs (Intel Xeon)."]}